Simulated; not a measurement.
{"formula": "NpOCl3", "space_group": "P4_2/mnm", "property": "band gap", "method": {"name": "HSE06, without phonons or spin–orbit coupling", "program": "dft", "known_error": "We have no test on such magnets, and in our tests on four magnetic dioxides of actinides HSE06 missed the measured gap by 0.3 eV on average."}, "notes": ["Whether the gap is direct is judged in the zone of the magnetic cell, which is twice as large as the crystal's primitive cell and folds its bands.", "Spin–orbit coupling, which is left out, splits a partly filled f shell, and may change this gap markedly.", "The remaining notes are on the crystal's structure and ground state.", "A partly filled 5f shell has several states in r²SCAN, and a calculation can end in one that is up to 0.1 eV per atom above the lowest, with another gap and another ranking of the magnetic orders.", "The ground state's moments on neptunium are the spins alone, without the orbital moments that spin–orbit coupling brings. The real moments on neptunium, and their order, may be quite different, or they may vanish.", "r²SCAN puts the filled 5f levels of neptunium too high and the empty ones too low, so the real gap may be much wider than r²SCAN's, as it was by 1.5 to 2 eV in our tests of three dioxides.", "r²SCAN+rVV10 can choose the wrong magnetic order, or give one to a crystal that really has none."], "caution": "The crystal's structure or ground state is in some doubt; see the notes after the results.", "values": {"band_gap_eV": 2.67, "gap_type": "direct", "least_direct_gap_eV": 2.67, "band_gap_with_spin_orbit_eV": null}, "structure": {"cell": {"a": 11.213, "c": 4.061}, "sites": [["Np", "4f", 0.1322, 0.1322, 0], ["O", "4g", 0.3722, 0.6278, 0], ["Cl", "4g", 0.1081, 0.8919, 0], ["Cl", "8i", 0.1177, 0.3522, 0]], "relaxed_in": "r²SCAN+rVV10", "starting_structure": "a guess, made by putting other elements into another crystal's structure, and relaxing or resizing it with learned potentials"}, "ground_state": {"method": "r²SCAN+rVV10", "program": "dft", "energy_above_hull_meV_per_atom": 65, "band_gap_eV": 1.06, "band_gap_with_spin_orbit_eV": 0.68, "magnetic_order": "antiferromagnetic"}, "notes_on_the_results": {"notes": ["HSE06 with spin–orbit coupling isn't set up here for magnets. The change that the coupling makes in r²SCAN+rVV10 would leave a gap of 2.29 eV, but what it does to this partly filled shell there needn't hold in HSE06.", "The remaining notes are on the crystal's structure and ground state.", "In its magnetic order, a distortion shifts atoms by up to 0.04 Å, which is averaged out in the structure that is given.", "The ground state's band edges weren't searched for again with spin–orbit coupling, so its gap with that may be too wide."]}, "run_times": {"this_property": ["HSE06 single point with band energies, 2 runs (40 atoms, 4 k-points, bands at 4 k-points, spin-polarised): 14 to 53 min each on 32 vCPUs (Intel Xeon).", "PBEsol+U single point, 2 runs (40 atoms, 4 k-points, spin-polarised): 2.0 to 2.4 min each on 4 vCPUs (Intel Xeon).", "PBEsol+U single point (40 atoms, 4 k-points, spin-polarised): 4.1 min on 16 vCPUs (Intel Xeon).", "PBEsol+U search for the lowest filling of the orbitals (40 atoms, 4 k-points, spin-polarised, light settings): 14 min on 16 vCPUs (Intel Xeon).", "Together these used 41 vCPU-hours."]}}